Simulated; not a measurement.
{"formula": "CaAlF5", "space_group": "Immm", "property": "electric field gradients and quadrupole couplings", "method": {"name": "r²SCAN", "program": "dft", "known_error": "In our tests on 74 crystals, 83 quadrupole couplings of various elements lay typically 10% from the measured ones, and within 25% four times in five, though small ones can be far off."}, "notes": ["The gradients are for atoms at rest. Vzz is the tensor's principal value of largest size. A coupling is the size of eQVzz/h, for the isotope's tabulated quadrupole moment Q (Stone, IAEA, INDC(NDS)-0833, 2021). A site's number counts its element's sites in the structure's order.", "The remaining notes are on the crystal's structure and ground state.", "The gap of a halide in r²SCAN is typically 25 to 35% too narrow, by our tests."], "values": {"sites": {"Ca": {"Vzz_1e21_V_per_m2": 3.77, "asymmetry": 0.59, "isotope": "43Ca", "quadrupole_coupling_size_MHz": 3.72, "highest_NQR_line_MHz": 0.768}, "Al": {"Vzz_1e21_V_per_m2": -1.99, "asymmetry": 0.72, "Vzz_axis": "along c (towards a neighbouring F)", "isotope": "27Al", "quadrupole_coupling_size_MHz": 7.04, "highest_NQR_line_MHz": 1.95}, "F1": {"Vzz_1e21_V_per_m2": 11.4, "asymmetry": 0.32}, "F2": {"Vzz_1e21_V_per_m2": 6.19, "asymmetry": 0.76}, "F3": {"Vzz_1e21_V_per_m2": 7.83, "asymmetry": 0.01}}}, "structure": {"cell": {"a": 3.684, "b": 6.4, "c": 7.917}, "sites": [["Ca", "2a", 0, 0, 0], ["Al", "2c", 0.5, 0.5, 0], ["F", "2d", 0.5, 0, 0.5], ["F", "4h", 0, 0.2843, 0.5], ["F", "4i", 0, 0, 0.2771]], "relaxed_in": "r²SCAN", "starting_structure": "a calculated one from the Alexandria database"}, "ground_state": {"method": "r²SCAN", "program": "dft", "energy_above_hull_meV_per_atom": 16, "magnetic_order": "none"}, "notes_on_the_results": {"notes": ["By Löwdin's projections, Al's p orbital along the axis of Vzz holds 0.36 electrons, and the two across it 0.36 each on average. These counts move charge from anions to cations, so they compare only between sites with like neighbours, and to about 0.03 electron. In our tests an imbalance of under 0.2 electron followed the gradient poorly.", "The remaining notes are on the crystal's structure and ground state.", "Another structure of this formula, a measured one (COD 1000300) in space group C2/c, lies 11 meV per atom below the crystal."]}, "run_times": {"this_property": ["r²SCAN single point with electric field gradients (7 atoms, 432 k-points): 6 s on 4 vCPUs (AMD EPYC).", "r²SCAN single point (7 atoms, 432 k-points): 8 s on 4 vCPUs (AMD EPYC).", "Together these used 56 vCPU-seconds."]}}